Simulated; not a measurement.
{"formula": "Y3Sc2Cu3", "space_group": "Immm", "property": "orbital make-up of the electronic states", "method": {"name": "r²SCAN, with Löwdin's projections of the states", "program": "our DFT code", "known_error": "In our tests on 61 crystals, our DFT code and VASP agreed within 0.05 eV on a centre and 1 point on a share nine times in ten, but another choice of orbitals often changes a share by 10 to 60% of itself, and typically moves a centre by 0.1 eV, or by 0.3 for an early metal's d and 0.7 for a metal's p."}, "notes": ["Our DFT code projects the states on free atoms' orbitals, made orthogonal by Löwdin's method, and our own script averages over energy, so counts and shares are approximate.", "A shell's centre is the mean energy of the middle 80% of its filled states, over all its element's atoms, and its marks are the means around their 10% and 90% points. Its count includes its share of the bonds, so a formally empty shell has one too.", "Energies are from the Fermi level, and states are counted down to −12 eV, or −17 for Y 4d and Sc 3d. A shell may have gaps between its marks, so its centre is a mean and needn't be a level. Weight in a distant band can pull a mark far out, and the centre too.", "Densities of states are of both spins, and are converged to about 5%, except beside narrow peaks and in dips. Those at the Fermi level are averaged over about 0.1 eV, so beside a steep edge they take in its tail.", "The rest of the states lies in shells that aren't named, such as most elements' outer s, or in no orbital, as between the atoms. Most metals' empty p shells aren't projected on, so their neighbours' counts and shares take in part of that weight.", "The d shells of Y and Sc are wide enough to take in part of the neighbours' states, so their weight in the filled states and at the Fermi level can be too high."], "structure": {"cell": {"a": 3.443, "b": 4.966, "c": 20.371}, "sites": [["Y", "2a", 0, 0, 0], ["Y", "4j", 0.5, 0, 0.3807], ["Sc", "4i", 0, 0, 0.228], ["Cu", "2c", 0.5, 0.5, 0], ["Cu", "4j", 0.5, 0, 0.1223]], "relaxed_in": "r²SCAN", "starting_structure": "a calculated one from the Alexandria database"}, "values": {"filled_shells": {"Y 4d": {"electrons_per_atom": 2.3, "centre_eV": -1.85, "lower_mark_eV": -4.0, "upper_mark_eV": -0.3}, "Sc 3d": {"electrons_per_atom": 1.9, "centre_eV": -0.99, "lower_mark_eV": -3.0, "upper_mark_eV": -0.2}, "Cu 3d": {"electrons_per_atom": 9.7, "centre_eV": -3.24, "lower_mark_eV": -3.6, "upper_mark_eV": -2.8}}, "states_at_the_fermi_level_per_eV_per_atom": 0.85, "mean_states_per_eV_per_atom_in_ranges_from_the_fermi_level": {"−1.5 to 0 eV": 0.76, "−0.3 to 0 eV": 0.77, "0 to 0.3 eV": 1.05, "0 to 1.5 eV": 0.93}, "shares_at_the_fermi_level_percent": {"Y 4d": 39, "Sc 3d": 35, "Cu 3d": 5, "the rest": 21}, "states_at_the_fermi_level_per_eV_per_atom_of_its_element": {"Y 4d": 0.89, "Sc 3d": 1.19, "Cu 3d": 0.1}}, "ground_state": {"method": "r²SCAN", "program": "our DFT code", "energy_above_hull_meV_per_atom": 45, "magnetic_order": "none"}, "notes_on_the_results": {"notes": ["Within 1.5 eV of the Fermi level the density of states, per eV and atom and averaged over about 0.1 eV, is highest (1.23) at the upper end of that range. Within 1.5 eV of the Fermi level it is lowest (0.43) at the lower end of that range."]}, "run_times": {"this_property": ["Our DFT code, r²SCAN single point with density of states (8 atoms, 11×11×11 k-mesh, 19×19×19 k-mesh for the density of states): 74 s on 16 vCPUs (AMD EPYC)."]}}